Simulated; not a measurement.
{"formula": "Y2Mo3Si4", "space_group": "P2_1/c", "property": "relaxed structure and formation energy", "method": {"name": "r²SCAN", "program": "dft", "known_error": "On alloys and other crystals with few anions or none in our tests, it missed measured formation enthalpies by 0.05 eV per atom and volumes by 1.5% on average."}, "notes": ["A learned potential took the relaxation's first steps, and DFT finished it. No distortion of lower symmetry was looked for, except any that an order of spins or orbitals brings, so the crystal may be unstable against one.", "The hull is built from a list of measured and predicted phases of these elements, in the same method. Most of those were relaxed by a learned potential and then loosely by DFT, which in a few left the potential's cell as it was.", "In our tests the cohesive energies of 22 transition metals missed by 0.4 eV per atom on average, and a compound carries its elements' errors in proportion.", "The states at the Fermi level are averaged over about 0.1 eV.", "A label such as Mo1 counts that element's sites, in the structure's order.", "A real form can lie above another if it is made at high pressure or temperature. DFT can also misrank two forms, as r²SCAN puts rutile above anatase, and hcp Co above bcc."], "values": {"formation_energy_eV_per_atom": -0.685, "energy_above_hull_meV_per_atom": 7, "cohesive_energy_eV_per_atom": 5.55, "band_gap_eV": 0.0, "states_at_fermi_level_per_eV_per_atom": 0.32, "unenhanced_sommerfeld_coefficient_mJ_per_K2_per_mol_of_atoms": 0.76, "density_g_per_cm3": 6.36, "volume_Å3_per_atom": 16.77, "magnetic_order": "none", "dimensions_of_bonding": 3, "is_polar": false, "nearest_neighbours_Å": {"Si–Si": 2.52, "Mo–Si": 2.53, "Y–Si": 2.81}, "neighbours": {"Y": "7 Si at 2.81 to 3.05 Å, 4 Mo (2 at 3.23, 1 at 3.24 and 1 at 3.28 Å) and 3 Y (1 at 3.42 and 2 at 3.54 Å)", "Mo1": "6 Si (2 at 2.66, 2 at 2.67 and 2 at 2.69 Å), 4 Mo (2 at 2.97 and 2 at 3.06 Å) and 4 Y (2 at 3.23 and 2 at 3.24 Å)", "Mo2": "6 Si at 2.53 to 2.64 Å, 2 Mo at 2.97 and 3.06 Å and 2 Y at 3.23 and 3.28 Å", "Si1": "1 Si at 2.52 Å, 5 Mo at 2.53 to 2.69 Å and 3 Y (1 at 2.82, 1 at 2.85 and 1 at 2.87 Å)", "Si2": "1 Si at 2.54 Å, 4 Mo at 2.55 to 2.67 Å and 4 Y at 2.81 to 3.05 Å"}, "lowest_mixture_of_other_formulas": [{"formula": "Mo5Si3", "space_group": "I4/mcm", "share_of_atoms": 0.508, "formation_energy_eV_per_atom": -0.399, "structure_is_from": "the Materials Project"}, {"formula": "YSi", "space_group": "Cmcm", "share_of_atoms": 0.444, "formation_energy_eV_per_atom": -0.9, "structure_is_from": "the Materials Project"}, {"formula": "MoSi2", "space_group": "I4/mmm", "share_of_atoms": 0.048, "formation_energy_eV_per_atom": -0.471, "structure_is_from": "the Materials Project"}], "energy_above_that_mixture_meV_per_atom": -60}, "structure": {"cell": {"a": 6.849, "b": 6.913, "c": 6.736, "beta": 108.86}, "sites": [["Y", "4e", 0.3087, 0.17, 0.4373], ["Mo", "2a", 0, 0, 0], ["Mo", "4e", 0.2497, 0.6624, 0.2512], ["Si", "4e", 0.0056, 0.6313, 0.8726], ["Si", "4e", 0.4093, 0.5454, 0.6307]], "relaxed_in": "r²SCAN", "before_relaxation": {"source": "a calculated one from the Materials Project", "space_group": "P2_1/c", "cell": {"a": 6.847, "b": 6.914, "c": 6.737, "beta": 108.84}, "sites": [["Y", "4e", 0.3089, 0.17, 0.4374], ["Mo", "2a", 0, 0, 0], ["Mo", "4e", 0.2497, 0.6621, 0.2515], ["Si", "4e", 0.0057, 0.6312, 0.8729], ["Si", "4e", 0.4093, 0.5456, 0.6308]]}}, "notes_on_the_results": {"notes": ["The formation energy is relative to hcp Y (ferromagnetic in r²SCAN, unlike the real metal; the moments lower it by about 40 meV per atom), bcc Mo and diamond Si.", "The crystal lies 7 meV per atom above another structure of this formula, one built by analogy with a form of Lu₂Mo₃Si₄, in space group Pnma. That structure has a formation energy of −0.692 eV per atom and 16.8 Å³ per atom, and is listed with 36 atoms in its primitive cell. On its own mesh of k-points, that structure's gap is zero in r²SCAN.", "The relaxed crystal is itself among the listed phases, one from the Materials Project, and the Materials Project or the COD lists a sample in its space group.", "No lower state came from starting with parallel or opposed spins."]}, "run_times": {"relaxation_and_ground_state": ["r²SCAN single point (18 atoms, 36 k-points, spin-polarised): 53 s on 4 vCPUs (AMD EPYC).", "r²SCAN single point, 13 runs: from 5 s (18 atoms, 120 k-points, light settings) to 2.2 min (36 atoms, 63 k-points, spin-polarised, light settings) on 16 vCPUs, summing to 7.5 min.", "r²SCAN relaxation (18 atoms, 150 k-points, 5 steps): 27 s on 16 vCPUs (AMD EPYC).", "r²SCAN single point with band energies (18 atoms, 150 k-points, bands at 224 k-points): 18 s on 16 vCPUs (AMD EPYC).", "Together these used 2.3 vCPU-hours."]}}